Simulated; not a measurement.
{"formula": "NaBa3AuO6", "space_group": "R-3c", "property": "band gap", "method": {"name": "HSE06, without phonons or spin–orbit coupling, but for the values that name the coupling", "program": "dft", "known_error": "In our one test on a compound with trivalent Cu, Ag or Au, the mixed-valent AgO, HSE06's gap was a few tenths of an eV narrower than the measured one, though it often overstates other metals' gaps between d levels."}, "notes": ["If this gap lies between the filled and the empty d levels of Au, excitations within that shell can absorb light far below it.", "The change that spin–orbit coupling makes to the gap is from HSE06 made self-consistent with it."], "structure": {"cell": {"a": 10.167, "c": 11.956}, "sites": [["Na", "6a", 0, 0, 0.25], ["Ba", "18e", 0.3559, 0, 0.25], ["Au", "6b", 0, 0, 0], ["O", "36f", 0.0164, 0.169, 0.3988]], "relaxed_in": "r²SCAN", "starting_structure": "a guess, made by putting other elements into another crystal's structure, and relaxing or resizing it with learned potentials"}, "values": {"band_gap_eV": 3.56, "gap_type": "direct", "valence_top_at": "Γ", "conduction_bottom_at": "Γ", "least_direct_gap_eV": 3.56, "band_gap_with_spin_orbit_eV": 3.59, "least_direct_gap_with_spin_orbit_eV": 3.59}, "ground_state": {"method": "r²SCAN", "program": "dft", "energy_above_hull_meV_per_atom": 0, "band_gap_eV": 2.33, "band_gap_with_spin_orbit_eV": 2.35, "magnetic_order": "none"}, "notes_on_the_results": {"notes": ["In hindsight, the test on AgO probably shows no error of HSE06's."]}, "run_times": {"this_property": ["HSE06 single point with band energies (22 atoms, 32 k-points, bands at 1 k-point): 25 s on 16 vCPUs (AMD EPYC).", "HSE06 single point (22 atoms, 3×3×3 k-mesh): 17 s on 16 vCPUs (AMD EPYC).", "HSE06+SOC single point (22 atoms, 3×3×3 k-mesh): 2.9 min on 16 vCPUs (AMD EPYC).", "Together these used 57 vCPU-minutes."]}}